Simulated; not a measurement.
{"formula": "C26H22MnN12", "space_group": "P-1", "property": "magnetocrystalline anisotropy and orbital moments", "method": {"name": "r²SCAN with spin–orbit coupling, in the projected form, by second variation", "program": "dft", "known_error": "On insulators with first-row d³ or high-spin d⁵ ions in our tests, it missed the measured anisotropy by up to 0.35 meV per magnetic atom. On eight of those in the DFT code, second variation missed by up to 0.13 meV, which was half of that crystal's measured value, and gave the wrong sign for one with a tiny anisotropy. r²SCAN has no unique form for spins that can tilt. On 60 random magnets with small cells, in the DFT code but with older PAW data and coarser k-meshes, the spin–orbit part in its multicollinear form, which we trust less, differed from the projected form's by a median of 21%, and had the other sign for 6. In the projected form, second variation came within 10% of self-consistent runs for 56 of the 58 of those that had both."}, "notes": ["These values belong to the calculated collinear order, which may well not be the real one, and another order would have others.", "The anisotropy is for 0 K, and includes the dipolar energy.", "The remaining notes are on the crystal's structure and ground state.", "r²SCAN makes azides too stable beside N₂. So an azide can seem stable though the real one would release energy by giving off N₂.", "Without a U, the gap in r²SCAN+rVV10 of a compound with moments on an open d shell can be several times too narrow.", "r²SCAN+rVV10 can choose the wrong magnetic order, or give one to a crystal that really has none."], "caution": "Some of these results are doubtful; see the notes after them.", "values": {"anisotropy_constant_MJ_per_m3": 0.0067, "anisotropy_energy_meV_per_magnetic_atom": 0.026, "easy_axis": "[0.21 −0.07 1]", "hard_axis": "[1 0.78 −0.45]", "direction_is_clear_of_the_known_error": false, "spin_magnetisation_T": 0.09}, "structure": {"cell": {"a": 8.062, "b": 8.506, "c": 10.467, "alpha": 65.87, "beta": 84.05, "gamma": 70.5}, "sites": [["Mn", "1a", 0, 0, 0], ["C", "2i", 0.1121, 0.2085, 0.6149], ["C", "2i", 0.129, 0.0243, 0.6808], ["C", "2i", 0.1259, 0.7571, 0.8205], ["C", "2i", 0.1649, 0.2721, 0.4777], ["C", "2i", 0.1949, 0.9107, 0.6074], ["C", "2i", 0.2308, 0.1571, 0.406], ["C", "2i", 0.2469, 0.9738, 0.47], ["C", "2i", 0.2458, 0.5745, 0.6775], ["C", "2i", 0.2964, 0.6178, 0.1527], ["C", "2i", 0.3605, 0.8475, 0.1765], ["C", "2i", 0.4259, 0.45, 0.7408], ["C", "2i", 0.4576, 0.4931, 0.2137], ["C", "2i", 0.4781, 0.2687, 0.7579], ["N", "2i", 0.0884, 0.9229, 0.8149], ["N", "2i", 0.1173, 0.2168, 0.921], ["N", "2i", 0.1782, 0.2753, 0.9832], ["N", "2i", 0.1897, 0.7414, 0.6997], ["N", "2i", 0.2383, 0.3345, 0.0429], ["N", "2i", 0.248, 0.7933, 0.1317], ["H", "2i", 0.0621, 0.2955, 0.6716], ["H", "2i", 0.1131, 0.64, 0.91], ["H", "2i", 0.1553, 0.4144, 0.4239], ["H", "2i", 0.1498, 0.5029, 0.7227], ["H", "2i", 0.2026, 0.5753, 0.1188], ["H", "2i", 0.2411, 0.6103, 0.5647], ["H", "2i", 0.2668, 0.2128, 0.2978], ["H", "2i", 0.2966, 0.885, 0.4147], ["H", "2i", 0.3195, 0.9901, 0.1587], ["H", "2i", 0.3918, 0.2167, 0.7254], ["H", "2i", 0.4905, 0.3546, 0.2225]], "relaxed_in": "r²SCAN+rVV10", "starting_structure": "a measured one from the Crystallography Open Database"}, "ground_state": {"method": "r²SCAN+rVV10", "program": "dft", "energy_above_hull_meV_per_atom": 232, "magnetic_order": "ferromagnetic", "kind_of_order_is_decided_in_this_method": false}, "notes_on_the_results": {"notes": ["Spin–orbit coupling is added to the collinear state by second variation. In r²SCAN the spin moments within atomic spheres are Mn 4.17 μB. Without spin–orbit coupling, and on a rough k-mesh, the gap is about 1.8 eV.", "The easiest direction comes out as [0.21 −0.07 1]. Spins along [−0.82 1 −0.17] cost 0.0256 meV per magnetic atom more, and along [1 0.78 −0.45], the hardest, 0.0463. The barrier between the first two is K = 0.0067 MJ/m³. K is less than semilocal functionals usually miss by in an insulator, so which direction is easier isn't settled.", "In meV per magnetic atom, the energy along [−0.82 1 −0.17] less that along [0.21 −0.07 1] is made of +0.0274 from spin–orbit coupling in second variation and −0.0018 from the dipolar fields between the atoms (without a sample's shape). Half the change in each element's spin–orbit energy is Mn +0.0190, C +0.0000, N +0.0085, H +0.0000. That splits what two elements cause together equally between them, and would add up to the first part if second order were exact.", "Orbital moments projected on orthogonalised (Löwdin) atomic orbitals are all under 0.002 μB.", "The anisotropy field 2|K|/M would be 0.177 T and the hardness 0.97, but no field, magnetic hardness or energy product is given as a value, since K's sign isn't settled.", "The dipolar part is summed over the spin density of the run without spin–orbit coupling. It leaves out each atom's field on itself, taking an atom to be all the points that lie nearest to it. With touching spheres as the atoms, it would be −0.0031 meV per magnetic atom, in place of −0.0018.", "In its projected form, r²SCAN sees the spin density only along the direction that is being tested, so a tilt of the spins away from that direction has no exchange field.", "The finest k-mesh has 144 points, with a smearing of 0.05 eV. The directions are compared by their free energies at that smearing. The PAW data and the cutoff, of 561 eV, are the defaults of the DFT code.", "The remaining notes are on the crystal's structure and ground state.", "Its volume ends 5% smaller than in the measured structure from which it began. The calculation leaves out thermal and zero-point expansion.", "The magnetic order is undecided, since the lowest states are too close to rank with confidence. The spins lie 8.1 Å or more apart and hardly couple, so they would be paramagnetic at all but the lowest temperatures."]}, "run_times": {"this_property": ["r²SCAN single point (61 atoms, 18 k-points, spin-polarised): 20 s on 8 vCPUs (Intel Xeon).", "NumPy and SciPy, dipolar sum over the spin density: 55 s on 8 vCPUs (Intel Xeon).", "r²SCAN single point with force-theorem magnetic anisotropy, continued from the converged state, 2 runs (61 atoms, 18 k-points, spin-polarised): 60 s and 3.7 min (144-point k-mesh for the non-self-consistent bands) on 8 vCPUs (Intel Xeon).", "Together these used 47 vCPU-minutes."]}}